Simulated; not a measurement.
{"formula": "ScIrCuSn", "space_group": "F-43m", "property": "orbital make-up of the electronic states", "method": {"name": "r²SCAN, with Löwdin's projections of the states", "program": "our DFT code", "known_error": "In our tests on 61 crystals, our DFT code and VASP agreed within 0.05 eV on a centre and 1 point on a share nine times in ten, but another choice of orbitals often changes a share by 10 to 60% of itself, and typically moves a centre by 0.1 eV, or by 0.3 for an early metal's d and 0.7 for a metal's p."}, "notes": ["Our DFT code projects the states on free atoms' orbitals, made orthogonal by Löwdin's method, and our own script averages over energy, so counts and shares are approximate.", "A shell's centre is the mean energy of the middle 80% of its filled states, over all its element's atoms, and its marks are the means around their 10% and 90% points. Its count includes its share of the bonds, so a formally empty shell has one too.", "Energies are from the Fermi level, and states are counted down to −12 eV, or −17 for Sc 3d, Sn 5s and Sn 5p. A shell may have gaps between its marks, so its centre is a mean and needn't be a level. Weight in a distant band can pull a mark far out, and the centre too.", "Densities of states are of both spins, and are converged to about 5%, except beside narrow peaks and in dips. Those at the Fermi level are averaged over about 0.1 eV, so beside a steep edge they take in its tail.", "The rest of the states lies in shells that aren't named, such as most elements' outer s, or in no orbital, as between the atoms. Most metals' empty p shells aren't projected on, so their neighbours' counts and shares take in part of that weight.", "The d shell of Sc is wide enough to take in part of the neighbours' states, so its weight in the filled states and at the Fermi level can be too high.", "These states are calculated without spin–orbit coupling, which would split Ir 5d and Sn 5p."], "values": {"filled_shells": {"Sc 3d": {"electrons_per_atom": 2.0, "centre_eV": -2.53, "lower_mark_eV": -5.9, "upper_mark_eV": -0.3}, "Ir 5d": {"electrons_per_atom": 8.2, "centre_eV": -2.72, "lower_mark_eV": -4.7, "upper_mark_eV": -1.2}, "Cu 3d": {"electrons_per_atom": 9.7, "centre_eV": -3.37, "lower_mark_eV": -4.2, "upper_mark_eV": -2.3}, "Sn 5s": {"electrons_per_atom": 1.4, "centre_eV": -8.64, "lower_mark_eV": -9.9, "upper_mark_eV": -3.5}, "Sn 5p": {"electrons_per_atom": 3.1, "centre_eV": -3.98, "lower_mark_eV": -6.1, "upper_mark_eV": -0.7}}, "states_at_the_fermi_level_per_eV_per_atom": 0.48, "mean_states_per_eV_per_atom_in_ranges_from_the_fermi_level": {"−1.5 to 0 eV": 0.51, "−0.3 to 0 eV": 0.52, "0 to 0.3 eV": 0.47, "0 to 1.5 eV": 0.29}, "shares_at_the_fermi_level_percent": {"Sc 3d": 34, "Ir 5d": 23, "Sn 5p": 21, "Cu 3d": 8, "Sn 5s": 2, "the rest": 11}, "states_at_the_fermi_level_per_eV_per_atom_of_its_element": {"Sc 3d": 0.65, "Ir 5d": 0.44, "Cu 3d": 0.16, "Sn 5s": 0.04, "Sn 5p": 0.41}}, "structure": {"cell": {"a": 6.418}, "sites": [["Sc", "4a", 0, 0, 0], ["Ir", "4c", 0.25, 0.25, 0.25], ["Cu", "4d", 0.75, 0.75, 0.75], ["Sn", "4b", 0.5, 0.5, 0.5]], "relaxed_in": "r²SCAN", "starting_structure": "a calculated one from the Open Quantum Materials Database"}, "ground_state": {"method": "r²SCAN", "program": "our DFT code", "energy_above_hull_meV_per_atom": 110, "magnetic_order": "none"}, "notes_on_the_results": {"notes": ["Within 1.5 eV of the Fermi level the density of states, per eV and atom and averaged over about 0.1 eV, is highest (0.61) at −0.45 eV. Within 1.5 eV of the Fermi level it is lowest (0.068) at +0.70 eV."]}, "run_times": {"this_property": ["Our DFT code, r²SCAN single point with density of states (4 atoms, 10×10×10 k-mesh, 18×18×18 k-mesh for the density of states): 18 s on 4 vCPUs (AMD EPYC)."]}}